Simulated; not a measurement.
{"formula": "CoPt5Zn4", "space_group": "P4/mmm", "property": "plasma frequency and Fermi velocity", "method": {"name": "r²SCAN", "program": "The DFT code and BoltzTraP2 26.3.1", "known_error": "In our tests on 28 metals, its plasma frequencies missed the measured ones by 13% in the median and were mostly too high, most of all in the magnets Fe and FeSn, at 1.7 and 2.6 times the measured."}, "notes": ["BoltzTraP2 interpolated the bands from 918 irreducible k-points. The sums over the Fermi surface are at 300 K, without spin–orbit coupling. The plasma frequency is Drude's, unscreened. All electrons are taken to have one mean free path λ, which isn't calculated. Correlations that make electrons heavier are left out.", "These are the figures of the magnetic order that is given, and can change much with that order.", "The remaining notes are on the crystal's structure and ground state.", "r²SCAN puts the magnetic metals Cr, Fe and Co too low in energy beside many of their compounds, so one that has been made can seem unstable, most of all where that element is among its competing phases.", "r²SCAN can give a metal moments that are too large, or that the real one lacks, and can choose the wrong order."], "caution": "The crystal's structure or ground state is in some doubt; see the notes after the results.", "values": {"plasma_frequency_eV": 6.33, "rms_fermi_velocity_1e5_m_per_s": 8.5, "resistivity_times_mean_free_path_1e-16_ohm_m2": 11.7, "lowest_plasma_frequency_eV": 6.31, "highest_plasma_frequency_eV": 6.34, "resistivity_times_mean_free_path_along_best_axis_1e-16_ohm_m2": 11.1, "resistivity_times_mean_free_path_along_worst_axis_1e-16_ohm_m2": 13.1, "spin_polarisation_of_current_percent": 37}, "structure": {"cell": {"a": 2.816, "c": 17.664}, "sites": [["Co", "1a", 0, 0, 0], ["Pt", "1d", 0.5, 0.5, 0.5], ["Pt", "2h", 0.5, 0.5, 0.0982], ["Pt", "2h", 0.5, 0.5, 0.2995], ["Zn", "2g", 0, 0, 0.1989], ["Zn", "2g", 0, 0, 0.3997]], "relaxed_in": "r²SCAN", "starting_structure": "a calculated one from the Alexandria database"}, "ground_state": {"method": "r²SCAN", "program": "dft", "energy_above_hull_meV_per_atom": 11, "magnetic_order": "ferromagnetic", "kind_of_order_is_decided_in_this_method": false}, "notes_on_the_results": {"notes": ["The plasma frequency is 6.34 eV in the ab plane and 6.31 along c, with a root mean square of 6.33.", "The resistivity times λ is 11.1 × 10⁻¹⁶ Ω m² in the ab plane and 13.1 along c, with a harmonic mean of 11.7.", "The mean plasma frequency is 5.24 eV for the majority spin and 3.55 eV for the minority spin, which add in squares. In these sums the two spins have 0.12 and 0.18 states per eV and atom, with root-mean-square velocities of 11.3 and 6.11 × 10⁵ m/s. With one relaxation time, the current's spin polarisation is 37%, in favour of the majority spin.", "The remaining notes are on the crystal's structure and ground state.", "The magnetic order is undecided, since the lowest states are too close to rank with confidence."]}, "run_times": {"this_property": ["r²SCAN single point with band energies, 9 runs (10 atoms, 676 k-points, spin-polarised): from 30 s (bands at 70 k-points) to 53 s (bands at 320 k-points) on 16 vCPUs (AMD EPYC), summing to 6.5 min.", "BoltzTraP2, band interpolation and Boltzmann transport, 4 runs (10 atoms): from 26 s (28 bands, 165 irreducible k-points) to 67 s (30 bands, 918 irreducible k-points) on 4 vCPUs (AMD EPYC), summing to 2.8 min.", "Together these used 1.9 vCPU-hours."]}}